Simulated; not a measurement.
{"formula": "YAgSnS4", "space_group": "Imma", "property": "dielectric response", "method": {"name": "r²SCAN perturbation theory, at 0 K", "program": "dft", "known_error": "In our tests against measurements, in r²SCAN, electronic permittivities over 5, in transition metals' compounds, were typically 16% too high (12 crystals), and static ones under 20 in those compounds were 13% off (10, mostly measured at room temperature)."}, "notes": ["In our tests on crystals that have gaps under 1.5 eV and no Pb or Bi, the electronic permittivity was up to 40% off.", "The indices and the reflectance, at normal incidence, hold well below the gap and above the vibrations, and the polarisability is by Clausius and Mossotti's relation. A single permittivity is a mean over directions, and the single index and the reflectance follow from the mean electronic permittivity. The principal indices are listed lowest first, and the birefringence is their spread.", "Tensors have x along a and y in the plane of a and b, and a Born tensor is that of the atom at its site's listed position, with a row for each direction of the field. An element's sites are numbered in the structure's order.", "The listed frequencies are harmonic, at Γ and transverse, with each degenerate set given once. Stability away from Γ wasn't calculated.", "The values leave out spin–orbit coupling.", "The remaining notes are on the crystal's structure and ground state.", "r²SCAN puts Cu's and Ag's filled d levels too high, so such a compound's gap is typically 0.6 to 1.1 eV too narrow, and can close."], "caution": "Some of these results are doubtful; see the notes after them.", "structure": {"cell": {"a": 7.694, "b": 7.899, "c": 11.025}, "sites": [["Ag", "4e", 0, 0.25, 0.6232], ["Y", "4a", 0, 0, 0], ["Sn", "4c", 0.25, 0.25, 0.25], ["S", "8h", 0, 0.0246, 0.2505], ["S", "8i", 0.2409, 0.25, 0.0178]], "relaxed_in": "r²SCAN", "starting_structure": "a calculated one from the Alexandria database"}, "values": {"static_permittivity": 14.1, "electronic_permittivity": 7.58, "ionic_permittivity": 6.5, "refractive_index": 2.75, "principal_refractive_indices": [2.725, 2.757, 2.776], "birefringence": 0.052, "reflectance_below_the_gap": 0.218, "electronic_polarisability_Å3_per_formula_unit": 27.5, "static_permittivity_tensor": [[15.0, 0, 0], [0, 13.7, 0], [0, 0, 13.6]], "electronic_permittivity_tensor": [[7.42, 0, 0], [0, 7.71, 0], [0, 0, 7.6]], "born_charges_e": [{"site": "Ag", "mean": 1.11, "tensor": [[0.96, 0, 0], [0, 1.22, 0], [0, 0, 1.15]]}, {"site": "Y", "mean": 3.72, "tensor": [[3.23, 0, 0], [0, 4.31, 1.52], [0, 1.69, 3.61]]}, {"site": "Sn", "mean": 4.03, "tensor": [[5.13, 0, 0.68], [0, 2.93, 0], [0.52, 0, 4.04]]}, {"site": "S1", "mean": -2.2, "tensor": [[-2.58, 0, 0], [0, -2.05, -0.4], [0, 0.02, -1.96]]}, {"site": "S2", "mean": -2.23, "tensor": [[-2.07, 0, -0.1], [0, -2.18, 0], [-0.48, 0, -2.44]]}], "infrared_active_frequencies_cm-1": [49, 51, 56, 63, 66, 95, 140, 154, 160, 198, 201, 221, 224, 228, 234, 263, 294, 296, 300, 329], "permittivity_that_each_adds": [0.12, 0.02, 0.0, 0.12, 0.01, 0.04, 0.42, 0.27, 0.23, 1.8, 0.2, 0.22, 1.37, 0.17, 1.14, 0.05, 0.06, 0.07, 0.16, 0.01], "other_optical_frequencies_cm-1": [52, 59, 71, 78, 87, 171, 178, 196, 208, 213, 222, 240, 252, 255, 260, 286, 290, 292, 330], "highest_polar_longitudinal_frequency_cm-1": 330}, "ground_state": {"method": "r²SCAN", "program": "dft", "energy_above_hull_meV_per_atom": 21, "magnetic_order": "none"}, "notes_on_the_results": {"notes": ["The k-mesh may be coarse for the vibrations. It wasn't refined further, since a small error in their forces would change the static permittivity by under 4%.", "The least direct gap is only 0.37 eV in r²SCAN, whose gaps are usually too narrow, so the electronic permittivity and the figures that grow with it may be too large. In our tests r²SCAN's ε∞ was 7% above measurement in GaAs, but 29% in Cu₂O, whose band edge has d states.", "Of the 6.50 that the ions add to the mean permittivity, 1.80 comes from the vibration at 198 cm⁻¹ (kinetic energy 73% S and 20% Sn), 1.37 from that at 224 cm⁻¹ (67% S and 25% Sn) and 1.14 from that at 234 cm⁻¹ (66% S and 27% Y). The lowest vibration that adds 0.1 or more is at 49 cm⁻¹ (58% Ag, 27% Y and 15% S), and adds 0.12. The polar vibrations' mean frequency, weighted by what each adds and taken over inverse squares, is 162 cm⁻¹.", "The lowest optical vibration's kinetic energy is 58% Ag, 27% Y and 15% S, and the highest one's 100% S.", "The structure's symmetry forbids piezoelectricity."]}, "run_times": {"this_property": ["r²SCAN DFPT Γ-point phonons, permittivity and Born charges with their ground state (14 atoms, 5×5×5 k-mesh, further k-points of its own for the field's response): 1.8 min on 16 vCPUs (AMD EPYC)."]}}